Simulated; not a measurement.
{"material": "amorphous SiO₂/largely crystalline HfO₂ with an oxide layer of 75% Lu and 25% Sn", "family": "dipole layers between amorphous silica and largely crystalline hafnia", "design": {"dopant": "Sn", "codopant": "Lu", "share": 75}, "added_cations_1e14_per_cm2": {"Lu": 5.44, "Sn": 1.81}, "method": "Learned potentials made this structure. NEP89 quenched the two films, and PET-MAD relaxed them, and then, with every mass set to 25 u, melted the middle of the stack at 5000 K, held it at 3200 K for 4.5 ps, cooled it to 1400 K in 9 ps and then to 100 K, and relaxed it. r²SCAN at 500 eV (PAW, Γ point, dipole correction) then relaxed it for up to 12 steps, towards 0.12 eV/Å. Atoms tagged 0 stayed where the potentials put them, and those tagged 2 moved as one body. The undoped stacks' and crystalline oxides' values were calculated beforehand in the DFT code, with the same PAW files. A threshold shift is the vacuum step of a blank, which is the same stack with a layer of HfO₂, less this stack's.", "check_against_measurements": "This method missed its check: for six elements, differences between mean shifts were 0.32 V off, where 0.25 was allowed and predicting no change gives 0.44. That supports a large change's direction, and not its size. The other quantities are unchecked. No measured shift was compared for Lu. No measured shift was compared for Sn.", "limits": "There is no silicon channel, gate metal or fixed charge, and the layer was put at the interface by hand. The potentials have no explicit long-range electrostatics. PET-MAD's energies favour large dipoles more than r²SCAN's do, so it probably exaggerates differences between layers. The slab's free faces can set its gap. The melt's height is fixed by an assumed volume for each oxide, which the added thickness mostly repeats.", "note": "This is one small glass. Its step scatters from glass to glass by 0.6 to 1.2 V, depending on the layer, so only the mean of many is a prediction. A state's shares are as the DFT code divides it among the atoms, and another division would give other shares.", "zero_of_the_shifts": "The blank only adds HfO₂ to HfO₂, which should shift nothing, yet its vacuum step lies 0.26 ± 0.05 V from that of the stack with no layer, for an unknown cause. So the zero of these shifts is unsure by about that much, and those from the blank were mostly more negative than the measured ones.", "threshold_shift_of_all_cells_V": {"mean": -0.332, "standard_error": 0.072, "cells": 120, "mean_from_the_stack_with_no_layer": -0.061}, "r2SCAN": {"vacuum_step_hafnia_less_silica_eV": 0.171, "slab_gap_eV": 3.019, "highest_filled_state_shares": {"O": 0.95, "Si": 0.0, "Hf": 0.04, "Sn": 0.0, "Lu": 0.0}, "lowest_empty_state_shares": {"O": 0.57, "Si": 0.03, "Hf": 0.05, "Sn": 0.33, "Lu": 0.03}, "threshold_shift_V": -0.967, "largest_force_left_eV_per_angstrom": 0.11, "dopants": {"Lu": {"effective_coordination_number": 4.73, "oxygen_bond_angstrom": 2.171, "share_of_its_oxygens_on_Si": 0.5, "share_of_its_oxygens_on_Hf": 0.58}, "Sn": {"effective_coordination_number": 5.67, "oxygen_bond_angstrom": 2.078, "share_of_its_oxygens_on_Si": 0.08, "share_of_its_oxygens_on_Hf": 0.92}}, "Si_O_Si_bridges": 39, "oxygens_on_one_Si": 17, "O_O_bonds": 0}, "structure_from_the_learned_potentials": {"cell_angstrom": [10.5, 10.5, 29.0], "elements": "O Si O O Si O O O Si O O O Si Si O O Si O O Si Si Si O O O O O O O Si Si O O Si O Si Si O Si O O O O O O O Si O O Si O Si O Si O Si O O O Si O O O Si O O Si Si O O O O O O Hf O O Hf O Hf O Hf O O Hf O O O O O O Hf O O Hf Hf O O Hf O Hf O O O O O O Hf Hf Hf O Hf O Hf Hf O Hf O O O O Hf O O O Hf Hf O O Hf O O O Hf O O Hf O O O Hf O O O O O O Sn Lu O O Lu O Lu O O Lu O Sn Lu O O Lu O O", "tags": "111010011110011110000000011011011100110100001000111110100110100100001011222122221211212122112121111122112111112221121122112212211222121112221221111111111111111111111", "positions_angstrom": [[7.288, 8.388, 16.849], [6.681, 7.715, 13.695], [4.737, 3.126, 11.263], [5.727, 4.44, 7.276], [4.358, 7.614, 11.709], [9.86, 3.636, 5.877], [4.069, 10.345, 7.615], [6.033, 6.246, 9.022], [1.964, 1.456, 10.769], [6.753, 3.841, 9.622], [9.901, 4.191, 12.035], [3.89, 1.062, 5.273], [5.192, 7.603, 6.061], [6.055, 2.615, 10.475], [0.63, 5.114, 9.886], [3.178, 5.792, 9.145], [1.594, 6.232, 9.259], [2.062, 2.992, 5.625], [9.553, 6.292, 6.035], [6.739, 4.906, 8.434], [4.602, 10.347, 6.07], [10.162, 10.208, 6.503], [0.714, 2.523, 7.813], [4.682, 3.587, 5.189], [3.867, 2.398, 7.531], [8.1, 4.515, 14.1], [0.542, 9.376, 11.856], [0.279, 1.008, 5.705], [9.657, 2.819, 9.732], [8.427, 8.586, 9.303], [3.622, 2.554, 5.912], [1.484, 7.516, 10.243], [7.165, 2.144, 11.526], [6.744, 4.975, 14.923], [6.201, 0.14, 6.238], [4.479, 6.776, 8.904], [10.3, 2.226, 17.359], [0.658, 0.907, 10.038], [4.22, 1.172, 8.557], [3.168, 1.108, 9.786], [7.399, 4.626, 5.301], [4.439, 8.884, 5.363], [8.222, 4.952, 7.748], [5.248, 6.187, 5.266], [5.625, 1.49, 9.308], [1.017, 6.368, 7.742], [5.783, 4.693, 5.684], [9.318, 7.638, 8.37], [7.048, 5.347, 16.435], [1.469, 8.077, 11.796], [3.9, 6.132, 12.236], [0.669, 0.148, 12.906], [8.263, 7.428, 13.661], [8.778, 4.847, 6.201], [3.041, 8.456, 12.248], [7.301, 9.563, 6.74], [8.658, 9.953, 5.962], [2.023, 0.954, 12.283], [8.83, 2.554, 18.087], [10.303, 7.266, 7.126], [5.778, 7.992, 12.342], [10.142, 0.188, 8.057], [4.367, 7.405, 7.431], [0.125, 3.808, 10.652], [7.586, 9.566, 8.343], [0.325, 8.695, 6.472], [10.347, 1.604, 8.824], [0.586, 2.57, 6.197], [1.655, 3.114, 10.947], [6.732, 8.081, 6.338], [8.36, 8.508, 10.806], [4.409, 7.846, 10.107], [8.729, 9.42, 21.797], [5.23, 6.698, 21.996], [1.73, 8.172, 23.382], [3.51, 8.564, 15.471], [3.471, 1.776, 23.806], [10.476, 0.335, 22.276], [5.223, 4.168, 21.799], [10.476, 5.584, 22.283], [3.491, 2.818, 19.665], [5.232, 8.171, 23.386], [3.236, 2.876, 16.716], [6.937, 0.909, 16.283], [6.977, 0.334, 22.283], [10.418, 8.012, 19.348], [6.975, 1.773, 23.811], [6.961, 0.118, 20.202], [10.48, 9.467, 23.749], [1.727, 6.697, 21.994], [2.482, 4.51, 14.116], [7.108, 1.369, 18.567], [1.726, 1.448, 21.99], [8.467, 10.31, 18.214], [8.724, 2.92, 23.387], [3.563, 1.303, 18.362], [3.515, 0.104, 20.135], [6.882, 5.433, 20.031], [6.841, 6.65, 18.013], [3.288, 5.923, 16.233], [1.724, 2.919, 23.383], [6.983, 9.467, 23.759], [10.073, 8.542, 16.468], [6.353, 9.046, 14.585], [3.479, 7.028, 23.806], [5.007, 7.94, 17.798], [6.935, 2.862, 19.893], [1.968, 4.315, 16.065], [5.218, 9.32, 16.229], [8.536, 9.871, 16.314], [10.476, 1.773, 23.807], [3.477, 5.584, 22.281], [8.728, 6.698, 21.995], [5.215, 9.124, 19.713], [1.729, 4.054, 19.693], [8.726, 1.45, 21.994], [0.08, 6.831, 17.5], [10.212, 0.767, 16.604], [3.482, 9.47, 23.757], [10.481, 7.025, 23.81], [0.041, 5.033, 20.209], [8.832, 9.156, 19.797], [5.235, 9.418, 21.801], [5.227, 1.446, 21.997], [5.471, 2.559, 17.957], [8.73, 8.171, 23.384], [6.976, 5.583, 22.284], [8.845, 6.08, 18.181], [1.863, 7.944, 17.773], [3.476, 0.334, 22.28], [6.967, 4.216, 23.76], [1.733, 9.419, 21.796], [7.021, 8.09, 19.6], [5.224, 2.922, 23.385], [3.439, 8.046, 19.795], [10.493, 10.412, 20.206], [1.683, 9.246, 19.612], [8.718, 4.17, 21.802], [6.981, 7.024, 23.811], [1.724, 4.168, 21.8], [5.25, 4.042, 19.661], [10.469, 4.216, 23.757], [3.472, 4.219, 23.758], [4.152, 0.597, 16.032], [5.723, 3.662, 14.72], [2.054, 0.039, 18.061], [0.887, 2.545, 18.591], [3.421, 6.614, 18.193], [8.646, 4.276, 19.569], [5.272, 0.002, 18.223], [9.91, 1.148, 12.956], [3.275, 4.153, 12.193], [5.981, 6.3, 14.268], [1.564, 9.612, 16.204], [0.218, 3.317, 16.224], [5.116, 5.439, 18.223], [9.772, 6.012, 13.775], [0.503, 6.062, 15.582], [5.174, 2.289, 15.993], [8.568, 2.708, 12.865], [3.389, 5.332, 20.092], [1.05, 10.017, 14.298], [2.902, 6.784, 14.341], [1.618, 5.295, 18.033], [1.062, 6.933, 12.884]]}, "structure_after_r2SCAN": {"cell_angstrom": [10.5, 10.5, 29.0], "elements": "O Si O O Si O O O Si O O O Si Si O O Si O O Si Si Si O O O O O O O Si Si O O Si O Si Si O Si O O O O O O O Si O O Si O Si O Si O Si O O O Si O O O Si O O Si Si O O O O O O Hf O O Hf O Hf O Hf O O Hf O O O O O O Hf O O Hf Hf O O Hf O Hf O O O O O O Hf Hf Hf O Hf O Hf Hf O Hf O O O O Hf O O O Hf Hf O O Hf O O O Hf O O Hf O O O Hf O O O O O O Sn Lu O O Lu O Lu O O Lu O Sn Lu O O Lu O O", "tags": "111010011110011110000000011011011100110100001000111110100110100100001011222122221211212122112121111122112111112221121122112212211222121112221221111111111111111111111", "positions_angstrom": [[7.151, 7.786, 16.795], [6.625, 7.352, 13.676], [4.838, 2.992, 11.21], [5.727, 4.44, 7.276], [4.266, 7.446, 11.74], [9.86, 3.636, 5.877], [4.069, 10.345, 7.615], [6.036, 6.244, 9.015], [1.966, 1.382, 10.749], [6.784, 3.814, 9.598], [9.902, 4.055, 12.032], [3.89, 1.062, 5.273], [5.192, 7.603, 6.061], [6.139, 2.524, 10.395], [0.645, 5.048, 9.871], [3.192, 5.752, 9.087], [1.607, 6.174, 9.243], [2.062, 2.992, 5.625], [9.553, 6.292, 6.035], [6.739, 4.906, 8.434], [4.602, 10.347, 6.07], [10.162, 10.208, 6.503], [0.714, 2.523, 7.813], [4.682, 3.587, 5.189], [3.867, 2.398, 7.531], [8.037, 4.21, 14.025], [0.544, 9.289, 11.811], [0.279, 1.008, 5.705], [9.65, 2.792, 9.724], [8.389, 8.551, 9.306], [3.622, 2.554, 5.912], [1.471, 7.45, 10.215], [7.264, 1.945, 11.365], [6.637, 4.536, 14.826], [6.201, 0.14, 6.238], [4.479, 6.776, 8.904], [10.144, 1.712, 17.163], [0.654, 0.868, 10.022], [4.22, 1.172, 8.557], [3.184, 1.08, 9.778], [7.399, 4.626, 5.301], [4.439, 8.884, 5.363], [8.222, 4.952, 7.748], [5.248, 6.187, 5.266], [5.668, 1.451, 9.213], [1.017, 6.368, 7.742], [5.783, 4.693, 5.684], [9.318, 7.638, 8.37], [6.847, 4.769, 16.37], [1.425, 7.956, 11.781], [3.76, 5.953, 12.186], [0.766, 0.02, 12.885], [8.208, 7.138, 13.591], [8.778, 4.847, 6.201], [2.979, 8.316, 12.255], [7.301, 9.563, 6.74], [8.658, 9.953, 5.962], [2.092, 0.852, 12.243], [8.681, 2.023, 17.903], [10.303, 7.266, 7.126], [5.708, 7.718, 12.37], [10.142, 0.188, 8.057], [4.367, 7.405, 7.431], [0.143, 3.749, 10.644], [7.586, 9.566, 8.343], [0.325, 8.695, 6.472], [10.347, 1.604, 8.824], [0.586, 2.57, 6.197], [1.66, 3.034, 10.92], [6.732, 8.081, 6.338], [8.267, 8.41, 10.801], [4.373, 7.78, 10.148], [8.579, 8.823, 21.67], [5.08, 6.1, 21.869], [1.581, 7.574, 23.255], [3.37, 8.126, 15.41], [3.322, 1.178, 23.679], [10.326, -0.262, 22.149], [5.073, 3.57, 21.672], [10.327, 4.986, 22.156], [3.337, 2.268, 19.502], [5.082, 7.573, 23.259], [3.154, 2.437, 16.498], [6.78, 0.424, 16.186], [6.828, -0.264, 22.156], [10.23, 7.491, 19.166], [6.826, 1.176, 23.684], [6.842, -0.457, 20.065], [10.33, 8.869, 23.622], [1.578, 6.099, 21.867], [2.378, 4.141, 14.011], [6.985, 0.824, 18.414], [1.576, 0.85, 21.863], [8.315, 9.758, 18.041], [8.574, 2.322, 23.26], [3.444, 0.738, 18.232], [3.384, -0.461, 19.996], [6.757, 4.852, 19.9], [6.692, 6.067, 17.955], [3.168, 5.433, 16.166], [1.574, 2.322, 23.256], [6.833, 8.869, 23.632], [9.895, 8.007, 16.264], [6.368, 8.67, 14.624], [3.329, 6.43, 23.679], [4.86, 7.397, 17.714], [6.805, 2.286, 19.765], [1.838, 3.82, 15.935], [5.045, 8.835, 16.19], [8.282, 9.26, 16.143], [10.326, 1.175, 23.68], [3.328, 4.987, 22.154], [8.579, 6.1, 21.868], [5.071, 8.553, 19.609], [1.575, 3.499, 19.557], [8.577, 0.853, 21.867], [-0.071, 6.324, 17.395], [10.06, 0.239, 16.436], [3.332, 8.872, 23.63], [10.331, 6.427, 23.683], [-0.1, 4.482, 20.078], [8.645, 8.64, 19.658], [5.085, 8.82, 21.674], [5.078, 0.849, 21.87], [5.332, 2.03, 17.837], [8.581, 7.573, 23.257], [6.827, 4.985, 22.157], [8.714, 5.503, 18.033], [1.706, 7.434, 17.67], [3.327, -0.264, 22.153], [6.817, 3.618, 23.633], [1.584, 8.821, 21.669], [6.877, 7.52, 19.506], [5.074, 2.324, 23.258], [3.278, 7.485, 19.698], [10.343, 9.856, 20.073], [1.523, 8.709, 19.491], [8.568, 3.572, 21.675], [6.831, 6.426, 23.684], [1.574, 3.571, 21.673], [5.112, 3.457, 19.538], [10.319, 3.618, 23.63], [3.323, 3.621, 23.63], [4.03, 0.132, 16.006], [5.667, 3.183, 14.55], [1.896, -0.468, 17.96], [0.731, 2.038, 18.391], [3.266, 6.079, 18.115], [8.521, 3.698, 19.434], [5.152, -0.563, 18.121], [10.011, 1.012, 12.933], [3.335, 3.931, 12.185], [5.95, 5.909, 14.19], [1.28, 9.178, 16.134], [0.066, 2.819, 16.033], [4.956, 4.9, 18.156], [9.716, 5.722, 13.662], [0.502, 5.668, 15.418], [5.067, 1.826, 15.867], [8.578, 2.467, 12.817], [3.207, 4.768, 19.957], [1.223, 9.853, 14.227], [2.645, 6.402, 14.366], [1.432, 4.766, 17.887], [0.94, 6.786, 12.801]]}, "run_times": ["melt and quench of 2 cells with the learned potential PET-MAD, 64 runs (165 atoms): 3,863 to 7,156 s each on 4 vCPUs (AMD EPYC).", "r²SCAN relaxation, 128 runs (165 atoms): 141 to 1,082 s each on 16 vCPUs (AMD EPYC, Intel Xeon).", "HSE06 single point, 4 runs (165 atoms): 471 to 678 s each on 16 vCPUs (AMD EPYC)."]}